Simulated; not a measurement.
{"formula": "HfNb3Ga2C2", "space_group": "P3m1", "property": "orbital make-up of the electronic states", "method": {"name": "r²SCAN, with Löwdin's projections of the states", "program": "our DFT code", "known_error": "In our tests on 61 crystals, our DFT code and VASP agreed within 0.05 eV on a centre and 1 point on a share nine times in ten, but another choice of orbitals often changes a share by 10 to 60% of itself, and typically moves a centre by 0.1 eV, or by 0.3 for an early metal's d and 0.7 for a metal's p."}, "notes": ["Our DFT code projects the states on free atoms' orbitals, made orthogonal by Löwdin's method, and our own script averages over energy, so counts and shares are approximate.", "A shell's centre is the mean energy of the middle 80% of its filled states, over all its element's atoms, and its marks are the means around their 10% and 90% points. Its count includes its share of the bonds, so a formally empty shell has one too.", "Energies are from the Fermi level, and states are counted down to −17 eV. A shell may have gaps between its marks, so its centre is a mean and needn't be a level. Weight in a distant band can pull a mark far out, and the centre too.", "Densities of states are of both spins, and are converged to about 5%, except beside narrow peaks and in dips. Those at the Fermi level are averaged over about 0.1 eV, so beside a steep edge they take in its tail.", "The rest of the states lies in shells that aren't named, such as most elements' outer s, or in no orbital, as between the atoms. Most metals' empty p shells aren't projected on, so their neighbours' counts and shares take in part of that weight.", "These states are calculated without spin–orbit coupling, which would split Hf 5d."], "values": {"filled_shells": {"Hf 5d": {"electrons_per_atom": 3.0, "centre_eV": -3.31, "lower_mark_eV": null, "upper_mark_eV": -0.8}, "Nb 4d": {"electrons_per_atom": 4.1, "centre_eV": -3.21, "lower_mark_eV": null, "upper_mark_eV": -0.7}, "Ga 4s": {"electrons_per_atom": 1.1, "centre_eV": -6.42, "lower_mark_eV": -8.8, "upper_mark_eV": -3.4}, "Ga 4p": {"electrons_per_atom": 2.1, "centre_eV": -2.89, "lower_mark_eV": -7.2, "upper_mark_eV": -1.2}, "C 2p": {"electrons_per_atom": 3.2, "centre_eV": -4.52, "lower_mark_eV": -5.9, "upper_mark_eV": -2.9}}, "states_at_the_fermi_level_per_eV_per_atom": 0.35, "mean_states_per_eV_per_atom_in_ranges_from_the_fermi_level": {"−1.5 to 0 eV": 0.35, "−0.3 to 0 eV": 0.32, "0 to 0.3 eV": 0.37, "0 to 1.5 eV": 0.48}, "shares_at_the_fermi_level_percent": {"Nb 4d": 64, "Hf 5d": 17, "Ga 4p": 11, "C 2p": 4, "Ga 4s": 1, "the rest": 3}, "states_at_the_fermi_level_per_eV_per_atom_of_its_element": {"Hf 5d": 0.48, "Nb 4d": 0.61, "Ga 4s": 0.008, "Ga 4p": 0.16, "C 2p": 0.059}}, "structure": {"cell": {"a": 3.164, "c": 13.674}, "sites": [["Hf", "1a", 0, 0, 0], ["Nb", "1a", 0, 0, 0.323], ["Nb", "1b", "1/3", "2/3", 0.5002], ["Nb", "1b", "1/3", "2/3", 0.8159], ["Ga", "1a", 0, 0, 0.6577], ["Ga", "1b", "1/3", "2/3", 0.1655], ["C", "1c", "2/3", "1/3", 0.4113], ["C", "1c", "2/3", "1/3", 0.9062]], "relaxed_in": "r²SCAN", "starting_structure": "a calculated one, made by putting other elements into a structure from the Materials Project or the Crystallography Open Database and relaxing it with the learned potential PET-OMat"}, "ground_state": {"method": "r²SCAN", "program": "our DFT code", "energy_above_hull_meV_per_atom": 11, "magnetic_order": "none"}, "notes_on_the_results": {"notes": ["Part of Hf 5d lies far down, among the s bands, which pull its lower mark down to −8.7 eV, so that isn't given as a value.", "Part of Nb 4d lies far down, among the s bands, which pull its lower mark down to −7.7 eV, so that isn't given as a value.", "Within 1.5 eV of the Fermi level the density of states, per eV and atom and averaged over about 0.1 eV, is highest (0.70) at the lower end of that range. Within 1.5 eV of the Fermi level it is lowest (0.22) at −0.55 eV."]}, "run_times": {"this_property": ["Our DFT code, r²SCAN single point with density of states (8 atoms, 507 k-points, 2,880-point k-mesh for the density of states): 25 s on 16 vCPUs (AMD EPYC)."]}}